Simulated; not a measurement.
{"material": "amorphous Ge₄₀Te₃₉S₂₁", "family": "selector and phase-change alloys", "design": {"base": "Ge", "second": "Te", "second_percent": 39, "third": "S", "third_percent": 21, "fourth": null, "fourth_percent": 0}, "nominal_atomic_percent": {"Ge": 40.0, "S": 21.0, "Te": 39.0}, "method": "One cell of this glass, which learned potentials quenched from the melt and DFT then relaxed. One cell's values scatter about the glass's. The melts were cooled under a load, which was chosen to bring six trial glasses near their measured densities. So fast a quench leaves more disorder than a real glass has, and the composition may really crystallise or unmix. VASP then calculated the cells in r²SCAN+rVV10 at one k-point, without spin. A cell counts as relaxed if no force is over 0.15 eV/Å. A learned potential proposes how the ions follow a strain or a field, and directions in which it slides are pinned. That can leave one cell's modulus a fifth too high. The moduli are Voigt's averages, an upper bound. Neighbours are counted within 0.4 Å of the sum of their covalent radii but not across four-membered rings, and their means are over the atoms. The mean bond length averages each kind of bond's median. The formation energy is from the elements' crystals and molecules, whose runs had their own cutoff and k-meshes, with no correction. The electrons' responses are plain r²SCAN's. The spectrum is of independent electrons on a finer mesh, with the empty bands raised by HSE06's shift. Tauc's line is fitted where α is 100,000 to 400,000 per cm. The index is at 1550 nm, from that spectrum alone. The index leaves out the defects' absorption, below the Tauc gap or under 0.25 eV in r²SCAN. A nearly gapless cell's index can be a fifth from the others'.", "check_against_measurements": {"summary": "Against measurements on chalcogenide films and glasses, this method's mean error, and its root-mean-square error in a change, were: density 3% low and 4% (32 cases, and 1 with no value); Young's modulus 14% low and 20% (32 cases); index 7% high and 11% (18 cases); dielectric constant κ 4% high and 24% (8 cases, and 2 with no value); Tauc gap 22% low and 29% (27 cases). Over amorphous materials of all sorts, they were 1% high and 2% for 50 bond lengths, and 1% high and 13% for 53 coordination numbers. Between like materials the Tauc gap did no better than predicting no change. There were too few cases to judge dielectric constant κ. No formation energy or thermal conductivity was compared.", "properties": {"density": {"bar": "met", "least_change_taken_as_resolved": "10%"}, "Young's modulus": {"bar": "missed, with an error in a change of 20%, against a bar of 13% and 44% for predicting no change", "least_change_taken_as_resolved": "22%"}, "refractive index": {"bar": "missed, with an error in a change of 11%, against a bar of 3.5% and 22% for predicting no change", "least_change_taken_as_resolved": "13%"}, "mean bond length": {"bar": "missed, with an error in a change of 2.7% among films, against a bar of 2% and 22% for predicting no change", "least_change_taken_as_resolved": "4%"}, "mean coordination number": {"bar": "missed, with an error in a change of 13% (15% among films), against a bar of 10% and 69% for predicting no change", "least_change_taken_as_resolved": "17%"}}, "failed": {"Tauc gap, between like materials": "an error in a change of 29%, against a bar of 9% and 24% for predicting no change"}}, "atoms_in_the_cell": {"Ge": 40, "S": 21, "Te": 39}, "density_g_per_cm3": 4.782, "youngs_modulus_gpa": 27.327, "mean_coordination": 2.78, "mean_bond_length_angstrom": 2.521, "formation_energy_ev_per_atom": -0.045, "bulk_modulus_gpa": 20.209, "shear_modulus_gpa": 10.72, "failures": [], "structure_from_the_learned_potential": {"cubic_cell_side_angstrom": 14.409, "positions_angstrom": {"Ge": [[9.155, 0.615, 0.966], [1.369, 8.063, 8.525], [2.64, 10.191, 3.707], [10.382, 12.167, 9.902], [2.212, 6.931, 0.831], [9.701, 12.184, 12.763], [8.844, 7.584, 11.583], [1.435, 11.94, 12.209], [13.866, 12.131, 8.475], [4.843, 9.626, 1.126], [0.849, 9.119, 0.703], [0.203, 4.593, 8.456], [8.108, 3.275, 13.33], [12.058, 7.827, 6.807], [2.618, 4.174, 8.097], [7.26, 10.044, 7.213], [13.427, 7.402, 9.885], [14.179, 2.194, 12.294], [2.193, 3.901, 13.36], [7.568, 10.022, 3.487], [13.548, 3.967, 1.759], [5.675, 3.622, 9.661], [6.252, 1.841, 12.411], [2.935, 0.332, 0.412], [13.279, 10.541, 11.895], [3.355, 10.585, 6.684], [10.359, 11.28, 5.978], [5.053, 6.955, 7.631], [10.886, 8.207, 13.339], [10.913, 7.954, 2.88], [13.016, 0.961, 3.826], [9.458, 3.633, 9.39], [0.518, 0.3, 0.807], [5.25, 1.808, 6.464], [8.05, 3.547, 2.364], [7.199, 3.518, 6.305], [10.762, 3.902, 4.58], [1.802, 12.634, 3.78], [4.124, 10.7, 9.155], [6.884, 12.506, 7.689]], "S": [[14.323, 3.945, 13.791], [13.63, 0.331, 13.427], [12.975, 8.191, 12.093], [2.748, 10.564, 1.271], [0.005, 5.421, 10.508], [2.632, 6.069, 13.154], [8.747, 11.718, 4.293], [7.443, 1.404, 2.227], [10.281, 3.727, 2.421], [12.19, 10.819, 9.465], [3.162, 8.275, 6.769], [12.884, 3.254, 4.651], [7.413, 4.677, 0.582], [9.971, 2.144, 13.959], [10.87, 13.637, 11.508], [9.435, 9.648, 7.358], [0.296, 1.899, 2.378], [1.884, 2.518, 11.58], [5.199, 3.823, 11.861], [8.937, 10.91, 11.058], [5.878, 11.109, 2.47]], "Te": [[1.191, 14.288, 5.798], [4.582, 7.223, 2.017], [3.851, 13.971, 2.743], [5.867, 9.915, 13.154], [12.237, 6.937, 0.884], [0.921, 13.514, 10.064], [7.785, 13.13, 14.159], [7.606, 1.63, 9.998], [2.527, 9.746, 10.992], [0.624, 10.264, 7.061], [1.344, 5.278, 2.636], [0.249, 8.732, 3.393], [12.179, 2.423, 10.63], [3.478, 4.917, 5.783], [3.624, 2.379, 4.517], [9.467, 2.241, 6.12], [3.796, 13.352, 12.827], [12.167, 10.136, 3.638], [7.712, 5.356, 8.126], [3.654, 1.772, 8.604], [11.155, 14.049, 2.205], [6.152, 13.904, 5.637], [6.178, 8.938, 9.325], [6.781, 4.893, 4.147], [8.645, 8.427, 1.716], [14.212, 12.597, 2.071], [11.075, 6.622, 8.953], [14.367, 6.361, 6.554], [3.632, 5.942, 9.704], [5.446, 12.901, 9.825], [6.321, 8.624, 5.278], [10.36, 6.53, 5.097], [13.3, 2.372, 8.173], [9.389, 13.395, 7.823], [6.534, 7.255, 12.895], [9.54, 4.956, 11.847], [12.999, 13.398, 6.294], [11.511, 10.785, 14.072], [3.839, 2.765, 0.594]]}}, "structure_relaxed_by_dft": {"cubic_cell_side_angstrom": 14.376, "positions_angstrom": {"Ge": [[9.155, 0.72, 0.963], [1.405, 8.026, 8.438], [2.77, 10.089, 3.638], [10.374, 12.056, 9.826], [2.222, 6.858, 0.832], [9.79, 12.167, 12.764], [8.857, 7.576, 11.546], [1.25, 11.784, 12.182], [13.757, 12.113, 8.387], [4.879, 9.617, 1.036], [0.777, 8.991, 0.772], [0.215, 4.613, 8.486], [8.025, 3.215, 13.254], [12.043, 7.823, 6.845], [2.64, 4.188, 8.117], [7.133, 10.05, 7.169], [13.466, 7.577, 9.897], [14.09, 2.163, 12.341], [2.26, 3.832, 13.29], [7.6, 9.973, 3.422], [13.517, 3.915, 1.787], [5.687, 3.701, 9.662], [6.164, 1.747, 12.375], [2.892, 0.291, 0.435], [13.124, 10.725, 11.907], [3.276, 10.644, 6.661], [10.349, 11.167, 6.026], [5.11, 6.968, 7.626], [11.002, 8.251, 13.348], [10.926, 7.77, 2.949], [12.849, 1.071, 3.916], [9.475, 3.561, 9.292], [0.487, 0.27, 0.889], [5.231, 1.791, 6.38], [7.974, 3.647, 2.279], [7.123, 3.519, 6.2], [10.641, 3.939, 4.558], [1.84, 12.503, 3.795], [4.006, 10.726, 9.151], [6.839, 12.501, 7.677]], "S": [[0.002, 3.897, 13.817], [13.491, 0.337, 13.52], [13.116, 8.348, 12.149], [2.758, 10.49, 1.203], [0.045, 5.529, 10.496], [2.644, 6.023, 13.114], [8.848, 11.622, 4.209], [7.361, 1.498, 2.131], [10.213, 3.885, 2.376], [12.064, 10.719, 9.13], [3.235, 8.3, 6.746], [12.793, 3.366, 4.638], [7.372, 4.736, 0.462], [9.986, 2.23, 13.928], [11.0, 13.51, 11.414], [9.28, 9.547, 7.311], [0.264, 1.839, 2.5], [1.833, 2.39, 11.584], [5.1, 3.751, 11.85], [8.986, 10.83, 11.105], [5.934, 11.101, 2.374]], "Te": [[1.265, 14.101, 5.868], [4.629, 7.202, 1.927], [3.826, 13.947, 2.765], [5.964, 9.93, 13.064], [12.352, 6.92, 0.925], [0.8, 13.431, 10.106], [7.849, 13.185, 14.087], [7.61, 1.619, 9.981], [2.45, 9.674, 11.005], [0.576, 10.241, 6.985], [1.44, 5.155, 2.633], [0.342, 8.599, 3.485], [12.088, 2.548, 10.685], [3.513, 4.909, 5.77], [3.566, 2.41, 4.477], [9.343, 2.147, 5.897], [3.62, 13.114, 12.882], [12.208, 9.965, 3.673], [7.935, 5.354, 7.879], [3.759, 1.795, 8.59], [10.978, 14.113, 2.437], [6.227, 13.863, 5.564], [6.052, 8.946, 9.311], [6.703, 4.965, 4.075], [8.705, 8.322, 1.697], [14.219, 12.496, 2.107], [11.087, 6.7, 9.058], [14.33, 6.323, 6.515], [3.672, 6.008, 9.69], [5.412, 12.905, 9.812], [6.125, 8.737, 5.172], [10.195, 6.486, 5.256], [13.358, 2.33, 8.316], [9.344, 13.359, 7.806], [6.53, 7.236, 12.759], [9.389, 4.908, 11.708], [12.963, 13.528, 6.25], [11.54, 10.824, 14.218], [3.853, 2.699, 0.602]]}}, "run_times": ["melt and quench on a learned NEP in LAMMPS, and an anneal on PET-MAD-S 1.6, 6 runs (100 atoms): 1,205 to 1,273 s each on 4 vCPUs (AMD EPYC).", "r²SCAN+rVV10 relaxation in VASP, 6 runs (100 atoms): 492 to 988 s each on 16 vCPUs (AMD EPYC, Intel Xeon).", "r²SCAN response to a field in VASP, 4 runs (100 atoms): 1,440 to 4,115 s each on 16 vCPUs (AMD EPYC, Intel Xeon).", "r²SCAN+rVV10 force constants in VASP, 4 runs (100 atoms): 668 to 1,282 s each on 16 vCPUs (AMD EPYC, Intel Xeon).", "r²SCAN+rVV10 elastic constants in VASP, 6 runs (100 atoms): 814 to 1,736 s each on 16 vCPUs (AMD EPYC, Intel Xeon).", "HSE06 levels in VASP, 4 runs (100 atoms): 158 to 245 s each on 16 vCPUs (AMD EPYC, Intel Xeon).", "r²SCAN optical spectrum in VASP, 4 runs (100 atoms): 734 to 876 s each on 16 vCPUs (AMD EPYC)."]}